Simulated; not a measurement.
{"formula": "InP", "space_group": "F-43m", "property": "point defect", "of": {"defect": "Ge on P's site"}, "method": {"name": "HSE06 supercell at one k-point, with the atoms relaxed from where r²SCAN+rVV10 left them after a search in PBEsol, and corrected for its size, with r²SCAN+rVV10's changes of energy in a larger supercell of 128 atoms", "program": "VASP 6.6.1, with our DFT code for the band gap and the permittivities, and pydefect 0.10.1 for the correction", "known_error": "Only two deep acceptors' levels were checked, which were 0.06 and 0.13 eV deeper than measured; those tests had no larger supercell and no relaxation in the hybrid. This method failed a later check on impurities of many sorts, though it would have passed without the cases in Ge. It missed 11 of 52 measured levels, and we allowed at most a fifth. With each missed one put at a band edge, it was off by 17% of the gap on average, and a guess of mid-gap by 24%. That leaves out 54 more, which it hadn't settled or hadn't been run for. Of the 33 in hosts other than Ge it missed 2, and was off by 9%, against that guess's 24%."}, "notes": ["Charges from +1 to −1 were calculated, in a supercell of 54 atoms whose images lie 12.5 Å apart. There, at one mean-value k-point, away from Γ, VASP relaxed nine defect structures with PBEsol, and then, with r²SCAN+rVV10, the best at each charge that the defect held. A relaxation stops, often at its first step in the second functional, once it is predicted to gain under 4 meV more in the first or 8 meV in the second, and that gain is counted. One that runs out of steps may have up to 50 meV left. The size correction (after Kumagai and Oba) uses a static permittivity of 12.5.", "Each charge's spin was chosen at a k-point that splits degenerate levels, and in PBEsol unless another came close there, so a higher one may be the true one. Only the nearest neighbours are listed, so longer bonds may be left out."], "caution": "Some of these results are doubtful; see the notes after them.", "structure": {"cell": {"a": 5.886}, "sites": [["In", "4a", 0, 0, 0], ["P", "4c", 0.25, 0.25, 0.25]], "relaxed_in": "r²SCAN+rVV10", "starting_structure": "a measured one from the Crystallography Open Database"}, "values": {"host_band_gap_eV": 1.42, "further_charges_may_be_stable": true}, "ground_state": {"method": "r²SCAN+rVV10", "program": "our DFT code", "energy_above_hull_meV_per_atom": 0, "magnetic_order": "none"}, "notes_on_the_results": {"notes": ["VASP then relaxed the perfect cell and three of the defect's structures in HSE06, on the same lattice but without dispersion forces. The perfect cell's atoms hardly moved. The valence-band top is the perfect cell's highest level, moved by r²SCAN's step from its k-point to the true top, and the gap of 1.4 eV is HSE06's by our DFT code.", "A carrier that is widely spread in r²SCAN isn't shown to be localised in the hybrid. In so small a cell its exchange with itself and the size correction then make its level too deep, so that isn't settled. In our tests such acceptors came out 0.15 to 0.35 eV deeper than measured.", "A charge of +1 isn't counted, since its last carriers may belong to the host, and stay near the defect only in so small a cell. But it may be a real state of the defect.", "With r²SCAN+rVV10, VASP also relaxed the states that are stable or nearly so in a larger supercell, of 128 atoms whose images lie 16.6 Å apart, and corrected them likewise. That changed their energies by +0.07 eV at 0 and −0.03 eV at −1. HSE06 wasn't run in that cell, and its energies at those charges are given the same changes. A still larger cell might move a level by up to as much again, either way.", "As the Fermi level rises through the gap, the defect's charge seems to go from +1 to 0, then −1. (+1/0) isn't settled, and came out 0.10 eV above the valence-band top and 1.32 eV below the conduction-band bottom. (0/−1) isn't settled, and came out 0.43 eV above the valence-band top and 0.98 eV below the conduction-band bottom.", "Counting from the valence-band top, the study from r²SCAN+rVV10's energies, in the same gap, has (0/−1) at 0.24 eV.", "At a charge of −1, it has 4 In at 2.53 Å, where P had 4 In at 2.55 Å. At a charge of 0, with one unpaired electron, it has 4 In at 2.56 to 2.64 Å, where P had 4 In at 2.55 Å. At a charge of +1, with two unpaired electrons and 34% of the atoms' spin on one Ge, it has 4 In at 2.60 to 2.71 Å, where P had 4 In at 2.55 Å.", "The defect's own relaxation in HSE06 gained 0.05 eV at +1, 0.03 eV at 0 and 0.00 eV at −1.", "The following capture's numbers are only for information, and aren't settled, since its level isn't. At a charge of 0 the defect can capture an electron from the conduction-band bottom, which frees 0.98 eV. The atoms then move, by 2.2 amu^½ Å in mass-weighted distance, and give 0.22 eV to phonons, so the emission peaks at 0.76 eV. Of that relaxation, 0.05 eV is the correction for the cell's size, mostly for the ions' polarisation beyond it. The motion and its forces are only those within the cell. By the forces that set off that motion, the phonons' mean energy is 25 meV, and so the Huang–Rhys factor is 8.8. That makes the band 0.18 eV wide at half its height in the cold, and 0.26 eV at 300 K. The two states' parabolas cross 0.65 eV up, which is the classical barrier to capture without light. Any error in HSE06's gap passes into these energies.", "The functionals r²SCAN+rVV10, HSE06 and DD-RSH-CAM agree that this defect can turn negative (an acceptor level), and that it is stable at a charge of 0 and −1. A level counts here however deep it is, and needn't dope the crystal. Further charges may be stable in each. No level has a value in two of them. These results aren't independent: each hybrid starts from r²SCAN+rVV10's structures and spins and tries no other charge, and r²SCAN+rVV10 takes HSE06's band edges.", "The remaining notes are on the crystal's structure and ground state.", "At its size, the gap in r²SCAN+rVV10 is typically 20 to 40% too narrow, by our tests, and can be under half the real one."]}, "run_times": {"this_property": ["Our DFT code, r²SCAN single point, 2 runs (2 atoms): 2 s (6×6×6 k-mesh) and 3 s (9×9×9 k-mesh) on 4 vCPUs (Intel Xeon).", "Our DFT code, r²SCAN single point with band energies, 3 runs (2 atoms): from 4 s (7×7×7 k-mesh, bands at 4 k-points) to 7 s (6×6×6 k-mesh, bands at 45 k-points) on 4 vCPUs, summing to 17 s.", "Our DFT code, HSE06 single point with band energies (2 atoms, 7×7×7 k-mesh, bands at 2 k-points): 11 s on 16 vCPUs (AMD EPYC).", "Our DFT code, r²SCAN DFPT Γ-point phonons, permittivity and Born charges with their ground state (2 atoms, 432 k-points, 2,000-point k-mesh for the density and further k-points of its own for the field's response): 14 s on 4 vCPUs (AMD EPYC).", "pydefect, finite-size charge corrections, 20 runs: 2 to 4 s each on 4 vCPUs (AMD EPYC), summing to 54 s.", "Its runs, timed or not, include those on the perfect crystal, and the semilocal search for the defect's structures."]}}